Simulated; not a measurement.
{"material": "amorphous SiO₂/largely crystalline HfO₂ with an oxide layer of Sm, at 3.6×10¹⁴ cations/cm²", "family": "thinner and thicker dipole layers between amorphous silica and largely crystalline hafnia", "design": {"dopant": "Sm", "codopant": null, "share": 50, "cations": 4}, "added_cations_1e14_per_cm2": {"Sm": 3.63}, "method": "Learned potentials made this structure. NEP89 quenched the two films, and PET-MAD relaxed them, and then, with every mass set to 25 u, melted the middle of the stack at 5000 K, held it at 3200 K for 4.5 ps, cooled it to 1400 K in 9 ps and then to 100 K, and relaxed it. r²SCAN in our DFT code at 500 eV (PAW, Γ point, dipole correction) then relaxed it for up to 12 steps, towards 0.12 eV/Å. Atoms tagged 0 stayed where the potentials put them, and those tagged 2 moved as one body. The undoped stacks' and crystalline oxides' values were calculated beforehand in our DFT code, with the same PAW files. A threshold shift is the vacuum step of a blank, which is the same stack with a layer of HfO₂, less this stack's. The learned potential is poor for open 4f shells, so it melted Y in place of Sm, and only the DFT relaxation tells the two apart. There Sm is trivalent, with its 4f electrons held in the core, so their levels are left out of the gap. The blank's layer has as many cations as this one. What HSE06 adds to the blank is taken from a blank with eight. No cell was tested for whether bonds still join the silica to the hafnia.", "check_against_measurements": "At this dose the method failed its check. With La, Al and Y, mean shifts from the blank were 0.165 V off, where predicting no shift gives 0.166, though the three came out in the measured order. From the stack with no layer, which wasn't the check's zero, they were 0.05 V off. The measured values were interpolated or scaled from other doses, and the other elements and quantities are unchecked at this one. No measured shift was compared for Sm.", "limits": "There is no silicon channel, gate metal or fixed charge, and the layer was put at the interface by hand. The potentials have no explicit long-range electrostatics. PET-MAD's energies favour large dipoles more than r²SCAN's do, so it probably exaggerates differences between layers. The slab's free faces can set its gap. The melt's height is fixed by an assumed volume for each oxide, which the added thickness mostly repeats.", "note": "This is one small glass. Its step scatters from glass to glass by 0.6 to 1.2 V, depending on the layer, so only the mean of many is a prediction. A state's shares are as our DFT code divides it among the atoms, and another division would give other shares.", "caution": "Some of these results are doubtful; see the notes after them.", "zero_of_the_shifts": "The blank only adds HfO₂ to HfO₂, which should shift nothing, yet its vacuum step lies 0.21 ± 0.05 V from that of the stack with no layer, for an unknown cause. So the zero of these shifts is unsure by about that much, and those from the blank were mostly more negative than the measured ones.", "threshold_shift_of_all_cells_V": {"mean": -0.344, "standard_error": 0.074, "cells": 128, "mean_from_the_stack_with_no_layer": -0.13}, "r2SCAN": {"vacuum_step_hafnia_less_silica_eV": -1.611, "slab_gap_eV": 3.943, "highest_filled_state_shares": {"O": 0.94, "Si": 0.02, "Hf": 0.0, "Sm": 0.03}, "lowest_empty_state_shares": {"O": 0.39, "Si": 0.0, "Hf": 0.6, "Sm": 0.01}, "threshold_shift_V": 0.691, "largest_force_left_eV_per_angstrom": 0.065, "dopants": {"Sm": {"effective_coordination_number": 4.97, "oxygen_bond_angstrom": 2.334, "share_of_its_oxygens_on_Si": 0.67, "share_of_its_oxygens_on_Hf": 0.56}}, "Si_O_Si_bridges": 42, "oxygens_on_one_Si": 12, "O_O_bonds": 0}, "structure_from_the_learned_potentials": {"cell_angstrom": [10.5, 10.5, 28.0], "elements": "O Si O Si O O O O O O Si O Si O O O O Si O Si O O O Si O O Si O O O O Si Si Si O O Si O Si O O O O O O O Si Si Si O Si O Si Si O Si O O O O Si O Si Si O O O O O O Si O O Hf O O Hf Hf Hf Hf O Hf O O Hf O Hf Hf Hf Hf O Hf O O O Hf O O Hf Hf O O O O O O O O O O O Hf Hf O O O O O Hf O Hf Hf O Hf Hf O O O Hf O O O O O O O Hf O O O O O O O Sm Sm O Sm O O Sm O O O", "tags": "0111001110100100101001000110011000001110001100011101000001111011111110112112122221121222211112211221122221221212112122212112111222211211111212111111111111", "positions_angstrom": [[3.092, 1.121, 7.616], [0.847, 10.477, 13.745], [4.929, 6.184, 10.177], [6.471, 9.631, 10.939], [2.183, 6.984, 5.825], [3.866, 6.94, 7.866], [1.695, 2.037, 9.874], [10.394, 7.148, 13.251], [5.016, 2.974, 12.045], [9.058, 6.115, 8.534], [4.948, 1.378, 11.911], [5.565, 9.463, 7.458], [1.804, 0.98, 8.582], [0.389, 6.427, 10.671], [3.583, 2.873, 5.802], [0.832, 9.074, 6.464], [0.881, 0.683, 12.227], [8.568, 6.41, 7.024], [1.91, 10.227, 9.703], [7.041, 9.083, 8.02], [3.903, 4.361, 8.099], [9.957, 9.783, 14.264], [1.005, 6.893, 8.137], [4.42, 4.039, 6.585], [9.868, 6.897, 6.135], [5.15, 8.68, 11.069], [8.77, 3.686, 12.049], [9.535, 0.22, 5.456], [8.294, 2.97, 8.085], [4.166, 5.384, 14.516], [5.892, 0.65, 10.77], [8.001, 0.454, 5.988], [0.483, 0.132, 6.19], [3.167, 1.306, 6.011], [6.786, 10.088, 5.25], [8.024, 4.979, 6.401], [3.028, 8.142, 13.638], [5.843, 6.56, 12.529], [7.396, 6.074, 12.616], [7.524, 7.674, 7.266], [7.779, 2.079, 5.81], [0.487, 0.898, 7.637], [7.182, 9.05, 9.597], [8.12, 10.162, 17.091], [7.997, 10.326, 7.518], [5.934, 3.531, 6.792], [3.774, 6.914, 6.221], [9.143, 4.283, 8.944], [2.751, 5.776, 15.133], [5.533, 0.92, 13.375], [7.532, 3.424, 6.734], [3.289, 7.363, 12.186], [3.947, 5.738, 8.972], [5.308, 9.598, 5.861], [4.627, 8.132, 5.51], [0.841, 7.464, 6.613], [4.285, 0.281, 5.444], [7.381, 4.416, 12.626], [8.987, 2.423, 12.993], [3.413, 0.873, 11.664], [1.967, 0.805, 10.982], [4.343, 5.45, 5.757], [10.042, 6.283, 11.998], [4.729, 7.198, 11.45], [8.469, 6.497, 11.515], [2.145, 9.497, 13.647], [0.269, 4.377, 8.901], [2.536, 5.567, 9.747], [8.698, 3.811, 10.441], [1.712, 0.873, 5.379], [1.013, 5.808, 9.32], [7.797, 6.598, 14.08], [3.79, 3.139, 20.743], [1.546, 1.418, 17.042], [2.899, 1.408, 19.03], [8.99, 8.385, 22.697], [9.336, 6.65, 18.551], [10.287, 3.134, 22.326], [2.376, 8.386, 21.225], [5.039, 3.134, 22.327], [6.51, 10.134, 20.935], [6.869, 1.438, 17.218], [6.431, 4.837, 15.449], [9.039, 6.633, 20.74], [6.617, 8.561, 17.479], [8.99, 1.387, 22.697], [10.287, 6.634, 22.325], [10.288, 10.133, 22.326], [7.624, 1.384, 21.222], [1.211, 4.82, 17.282], [2.562, 10.272, 17.004], [3.869, 3.308, 18.661], [4.488, 8.255, 14.298], [9.039, 10.133, 20.74], [3.741, 8.387, 22.701], [5.793, 6.821, 14.901], [10.399, 6.273, 16.706], [3.74, 4.891, 22.702], [2.374, 4.887, 21.226], [3.879, 6.71, 18.527], [2.829, 6.054, 16.783], [0.931, 4.884, 22.748], [3.74, 1.388, 22.7], [8.99, 4.886, 22.698], [1.262, 6.636, 20.937], [10.043, 4.662, 12.533], [9.04, 3.135, 20.739], [6.184, 8.384, 22.746], [0.032, 1.205, 18.381], [6.512, 3.134, 20.937], [2.613, 3.125, 17.091], [5.038, 10.134, 22.327], [9.32, 10.047, 18.687], [1.066, 1.246, 14.872], [6.183, 1.384, 22.748], [10.303, 8.415, 18.336], [1.261, 3.135, 20.938], [1.262, 10.136, 20.937], [7.625, 4.884, 21.222], [5.079, 5.045, 18.735], [2.374, 1.386, 21.226], [6.65, 4.889, 17.431], [7.86, 8.451, 19.122], [7.624, 8.385, 21.222], [3.735, 9.958, 18.584], [2.546, 4.926, 19.049], [7.916, 4.863, 19.116], [3.79, 10.136, 20.742], [5.038, 6.634, 22.326], [6.51, 6.634, 20.935], [3.79, 6.637, 20.742], [5.082, 8.338, 18.825], [7.95, 1.435, 19.078], [0.932, 8.385, 22.75], [0.053, 3.158, 16.723], [2.613, 8.302, 19.086], [9.285, 3.119, 18.612], [5.498, 10.436, 17.564], [6.94, 8.57, 15.407], [0.932, 1.384, 22.75], [10.415, 4.829, 18.84], [6.183, 4.883, 22.748], [7.022, 1.697, 15.286], [7.83, 6.698, 17.22], [5.808, 3.191, 14.034], [0.029, 3.188, 14.485], [7.428, 9.472, 12.196], [9.536, 7.638, 15.092], [2.134, 7.147, 14.558], [1.568, 4.649, 15.061], [7.391, 10.364, 14.095], [5.341, 6.889, 16.869], [5.453, 2.844, 17.57], [7.967, 3.276, 17.177]]}, "structure_after_r2SCAN": {"cell_angstrom": [10.5, 10.5, 28.0], "elements": "O Si O Si O O O O O O Si O Si O O O O Si O Si O O O Si O O Si O O O O Si Si Si O O Si O Si O O O O O O O Si Si Si O Si O Si Si O Si O O O O Si O Si Si O O O O O O Si O O Hf O O Hf Hf Hf Hf O Hf O O Hf O Hf Hf Hf Hf O Hf O O O Hf O O Hf Hf O O O O O O O O O O O Hf Hf O O O O O Hf O Hf Hf O Hf Hf O O O Hf O O O O O O O Hf O O O O O O O Sm Sm O Sm O O Sm O O O", "tags": "0111001110100100101001000110011000001110001100011101000001111011111110112112122221121222211112211221122221221212112122212112111222211211111212111111111111", "positions_angstrom": [[3.092, 1.121, 7.616], [0.945, 10.707, 13.694], [4.92, 6.23, 10.162], [6.422, 9.694, 10.856], [2.183, 6.984, 5.825], [3.866, 6.94, 7.866], [1.73, 2.111, 9.803], [10.412, 7.322, 13.134], [5.036, 3.137, 11.797], [9.058, 6.115, 8.534], [5.0, 1.536, 11.755], [5.565, 9.463, 7.458], [1.804, 0.98, 8.582], [0.403, 6.416, 10.63], [3.583, 2.873, 5.802], [0.832, 9.074, 6.464], [0.931, 0.929, 12.199], [8.568, 6.41, 7.024], [1.911, 10.283, 9.746], [7.041, 9.083, 8.02], [3.903, 4.361, 8.099], [10.037, 10.052, 14.17], [1.005, 6.893, 8.137], [4.42, 4.039, 6.585], [9.868, 6.897, 6.135], [5.064, 8.797, 10.917], [8.705, 3.807, 12.013], [9.535, 0.22, 5.456], [8.294, 2.97, 8.085], [4.236, 5.582, 14.347], [5.921, 0.734, 10.645], [8.001, 0.454, 5.988], [0.483, 0.132, 6.19], [3.167, 1.306, 6.011], [6.786, 10.088, 5.25], [8.024, 4.979, 6.401], [3.05, 8.315, 13.543], [5.851, 6.757, 12.436], [7.393, 6.257, 12.498], [7.524, 7.674, 7.266], [7.779, 2.079, 5.81], [0.487, 0.898, 7.637], [7.198, 9.046, 9.588], [8.313, 10.408, 16.935], [7.997, 10.326, 7.518], [5.934, 3.531, 6.792], [3.774, 6.914, 6.221], [9.14, 4.31, 8.911], [2.836, 5.964, 15.001], [5.597, 1.153, 13.228], [7.532, 3.424, 6.734], [3.273, 7.495, 12.116], [3.947, 5.738, 8.972], [5.308, 9.598, 5.861], [4.627, 8.132, 5.51], [0.841, 7.464, 6.613], [4.285, 0.281, 5.444], [7.34, 4.599, 12.542], [8.891, 2.519, 12.935], [3.463, 1.0, 11.61], [2.012, 0.937, 10.95], [4.343, 5.45, 5.757], [10.025, 6.402, 11.933], [4.698, 7.318, 11.364], [8.476, 6.636, 11.398], [2.191, 9.683, 13.556], [0.268, 4.367, 8.856], [2.539, 5.543, 9.741], [8.679, 3.891, 10.411], [1.712, 0.873, 5.379], [1.023, 5.786, 9.293], [7.822, 6.788, 13.948], [4.03, 3.373, 20.606], [1.79, 1.629, 16.979], [3.099, 1.642, 18.897], [9.23, 8.619, 22.561], [9.527, 6.847, 18.412], [10.527, 3.368, 22.189], [2.616, 8.62, 21.088], [5.279, 3.368, 22.19], [6.751, 10.368, 20.799], [7.066, 1.667, 17.089], [6.49, 5.104, 15.364], [9.279, 6.867, 20.603], [6.793, 8.806, 17.358], [9.23, 1.621, 22.561], [10.527, 6.868, 22.189], [10.528, 10.367, 22.19], [7.864, 1.618, 21.085], [1.424, 5.02, 17.213], [2.801, 10.492, 16.868], [4.094, 3.559, 18.538], [4.508, 8.452, 14.197], [9.279, 10.367, 20.604], [3.981, 8.621, 22.564], [5.879, 7.099, 14.786], [10.552, 6.392, 16.61], [3.981, 5.125, 22.565], [2.615, 5.121, 21.089], [4.082, 6.958, 18.373], [2.999, 6.259, 16.64], [1.171, 5.118, 22.611], [3.981, 1.622, 22.563], [9.23, 5.12, 22.562], [1.502, 6.87, 20.8], [9.957, 4.796, 12.529], [9.281, 3.369, 20.602], [6.424, 8.618, 22.609], [0.258, 1.367, 18.285], [6.752, 3.368, 20.8], [2.87, 3.344, 16.958], [5.278, 10.368, 22.19], [9.518, 10.254, 18.532], [1.204, 1.439, 14.837], [6.423, 1.618, 22.612], [10.465, 8.622, 18.086], [1.501, 3.369, 20.802], [1.502, 10.37, 20.801], [7.865, 5.118, 21.085], [5.285, 5.305, 18.58], [2.614, 1.62, 21.089], [6.855, 5.087, 17.29], [8.069, 8.681, 18.985], [7.864, 8.619, 21.086], [3.951, 10.189, 18.459], [2.772, 5.161, 18.926], [8.14, 5.084, 18.969], [4.03, 10.37, 20.605], [5.278, 6.868, 22.189], [6.751, 6.868, 20.798], [4.03, 6.871, 20.605], [5.294, 8.578, 18.735], [8.174, 1.679, 18.942], [1.172, 8.619, 22.613], [0.298, 3.336, 16.742], [2.818, 8.538, 18.947], [9.504, 3.337, 18.484], [5.703, 10.683, 17.47], [7.071, 8.807, 15.288], [1.172, 1.618, 22.613], [10.641, 5.049, 18.778], [6.423, 5.117, 22.611], [7.031, 1.983, 15.189], [8.015, 6.93, 17.065], [5.675, 3.444, 13.916], [0.013, 3.378, 14.476], [7.339, 9.496, 12.134], [9.585, 7.86, 15.059], [2.158, 7.326, 14.471], [1.691, 4.803, 14.971], [7.593, 10.676, 13.915], [5.474, 7.199, 16.752], [5.716, 3.093, 17.535], [8.226, 3.511, 16.983]]}, "notes_on_the_results": {"known_limit": "Where our DFT code holds a lanthanide's 4f shell in the core, it uses pslibrary's PAW files with an added f projector. That projector was set by agreement with VASP, so a repeat in VASP isn't wholly independent. "}, "run_times": ["melt and quench of 2 cells with the learned potential PET-MAD, 64 runs (154 atoms): 2,962 to 6,970 s each on 4 vCPUs (AMD EPYC).", "r²SCAN relaxation in our DFT code, 128 runs (154 atoms): 125 to 928 s each on 16 vCPUs (AMD EPYC, Intel Xeon).", "HSE06 single point in our DFT code, 4 runs (154 atoms): 391 to 704 s each on 16 vCPUs (AMD EPYC, Intel Xeon)."]}